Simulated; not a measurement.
{"material": "YB₁₂ on Si(111)", "family": "metallic compounds on silicon and germanium", "design": {"semiconductor": "Si", "face": "(111)", "contact": "YB12"}, "name": "YB₁₂ on Si(111)", "semiconductor": "Si", "semiconductor_face": "(111)", "contact": "YB12", "contact_structure": "relaxed from COD 2310102", "contact_space_group": "Fm-3m", "spin": "none, so any magnetic order is left out", "terminating_element": null, "segregated_element": null, "method": "Periodic cells of alternating semiconductor and contact, each with two interfaces and its own orientation of the contact, which takes the strain. The learned potential PET-MAD chose each cell's endings and arrangement. Our DFT code then relaxed all but the semiconductor's middle in r²SCAN (PAW, 480 eV). A barrier joins r²SCAN's Fermi level to the bulk's HSE06 band edges through the electrostatic potential in that middle, with spin–orbit coupling in the valence edge. It and the interface energy are means of the cell's two interfaces. The interface energy is against the bulk semiconductor and the strained contact, whose strain energy is the learned potential's, at the chemical potentials given, which are in the middle of any range that is left free, and against the pure element for any added atoms. That with no reservoir has each cell at the potentials that favour it least, of those that the two crystals allow. A relaxation has settled once its forces are under 0.12 eV/Å and the next step promises under 0.03 eV, or once they are under 0.35 eV/Å and two steps have gained under 0.03 eV.", "check_against_measurements": {"summary": "This method failed its comparison with measurements on such contacts. Against published barriers of 12 compound contacts on Si and Ge, half of them sputtered nitrides and most with one reading, it was 0.30 eV off (root mean square). The difference between two contacts was 0.36 eV off, which is worse than the 0.26 eV of predicting none, and had the right sign in only 7 of 18 pairs that differ by 0.2 eV or more. Three of the nitrides, including the worst miss, had an amorphous layer at the interface, which the calculation lacks, but it fails without them too. SiGe and interface energies are unchecked. So these values are this method's, and aren't known to be a real contact's.", "properties": {}}, "notes": ["every interface is clean and at 0 K; the search lets the outer 3 to 4 Å of each crystal mix, which for a reactive metal can take up most or all of the contact, as that may be only 11 Å thick", "the search is short and can miss the lowest arrangement, and the barriers have no image lowering or band bending", "the k-mesh is shifted to leave out the zone's centre, so states at a band's very edge aren't sampled; a negative barrier means that the Fermi level lies in the band, and its size is rough", "VASP supplied the band edges' small steps from the k-mesh to the true extrema, and the spin–orbit shift"], "caution": "Some of these results are doubtful; see the notes after them.", "electron_barrier_eV": 0.24, "hole_barrier_eV": 0.87, "hse06_band_gap_eV": 1.12, "interface_energy_J_per_m2": 1.54, "interface_energy_with_no_reservoir_J_per_m2": 2.08, "values_are": "means over the cells", "cells_without_a_result": 0, "barrier_standard_error_eV": 0.2, "barrier_standard_error_is": "from the difference between a cell's two interfaces", "chemical_potentials_against_the_elements_eV": {"Si": 0.0, "Y": -1.74, "B": -0.14}, "cells": [{"contact_face": "(111)", "contact_strains_percent": [-3.9, -3.9], "area_angstrom2": 89.7, "formula": "B168Si98Y18", "electron_barrier_eV": 0.13, "hole_barrier_eV": 0.99, "interface_energy_J_per_m2": 1.54, "k_mesh": [4, 4, 1], "largest_force_eV_per_angstrom": 0.082, "relaxation_settled": true, "thickest_mixed_layer_angstrom": 1.2, "contact_atoms": 186, "contact_atoms_over_3.6_angstrom_from_the_semiconductors": 128, "structure_from_the_learned_potential": {"lattice_angstrom": [[-1.923, 9.993, 0.0], [-7.693, -6.662, 0.0], [-1.991, 1.14, 38.543]], "species": ["B", "B", "B", "B", "B", "B", "B", "B", "B", "B", "B", "B", "B", "B", "B", "B", "B", "B", "B", "B", "B", "B", "B", "B", "B", "B", "B", "B", "B", "B", "B", "B", "B", "B", "B", "B", "Y", "Y", "Y", "Y", "B", "B", "B", "B", "B", "B", "B", "B", "B", "B", "B", "B", "Si", "Si", "Si", "Si", "Si", "Si", "Si", "Y", "Si", "Si", "Si", "Si", "Si", "Si", "Si", "Si", "Si", "Si", "Si", "Si", "Si", "Si", "Si", "Si", "Si", "Si", "Si", "Si", "Si", "Si", "Si", "Si", "Si", "Si", "Si", "Si", "Si", "Si", "Si", "Si", "Si", "Si", "Si", "Si", "Si", "Si", "Si", "Si", "Si", "Si", "Si", "Si", "Si", "Si", "Si", "Si", "Si", "Si", "Si", "Si", "Si", "Si", "Si", "Si", "Si", "Si", "Si", "Si", "Si", "Si", "Si", "Si", "Si", "Si", "Si", "Si", "Si", "Si", "Si", "Si", "Si", "Si", "Si", "Si", "Si", "Si", "Si", "Si", "Si", "Si", "Si", "Si", "Y", "Si", "Si", "Si", "Si", "Si", "Si", "Si", "B", "B", "B", "B", "B", "B", "B", "B", "B", "B", "B", "B", "Y", "Y", "Y", "Y", "B", "B", "B", "B", "B", "B", "B", "B", "B", "B", "B", "B", "B", "B", "B", "B", "B", "B", "B", "B", "B", "B", "B", "B", "B", "B", "B", "B", "B", "B", "B", "B", "B", "B", "B", "B", "B", "B", "B", "B", "B", "B", "B", "B", "B", "B", "B", "B", "Y", "Y", "Y", "Y", "B", "B", "B", "B", "B", "B", "B", "B", "B", "B", "B", "B", "B", "B", "B", "B", "B", "B", "B", "B", "B", "B", "B", "B", "B", "B", "B", "B", "B", "B", "B", "B", "B", "B", "B", "B", "B", "B", "B", "B", "B", "B", "B", "B", "B", "B", "B", "B", "Y", "Y", "Y", "Y", "B", "B", "B", "B", "B", "B", "B", "B", "B", "B", "B", "B"], "cartesian_positions_angstrom": [[-1.258, 5.513, -15.073], [-8.061, 1.704, -15.053], [-6.049, -0.499, -15.052], [-7.027, -3.276, -14.946], [-7.31, -1.647, -14.918], [-5.178, 2.262, -14.869], [-0.344, 0.571, -14.917], [-3.16, 7.795, -14.975], [-6.436, 1.183, -14.906], [-3.566, 1.662, -15.016], [-2.509, 4.421, -15.02], [-3.226, 0.037, -14.998], [-4.51, -1.087, -14.947], [-8.345, 3.338, -15.002], [-1.592, -0.507, -14.918], [-1.623, 7.193, -14.933], [-4.444, 6.673, -14.887], [-2.219, 2.739, -14.9], [-7.007, 4.44, -14.938], [-5.429, 3.951, -15.007], [-4.111, 5.051, -14.884], [-0.642, 2.254, -14.941], [-4.164, -2.778, -14.967], [-5.414, -3.864, -14.952], [-8.106, -0.893, -13.567], [-6.686, 0.109, -13.558], [-8.268, 0.835, -13.568], [-7.349, -4.209, -13.491], [-4.119, 2.381, -13.485], [-1.88, -1.524, -13.496], [-4.539, 4.071, -13.478], [-3.242, -2.602, -13.454], [-5.709, -4.791, -13.468], [-7.048, -5.948, -13.461], [-3.514, -0.851, -13.478], [-2.834, 3.57, -13.466], [-1.898, 1.13, -12.787], [-5.747, -2.156, -12.78], [-2.842, 6.083, -12.774], [-6.772, 2.763, -12.769], [-7.847, -3.373, -12.089], [-4.63, 1.563, -12.074], [-2.838, 8.486, -12.087], [-1.832, 3.742, -12.049], [-4.166, -0.102, -12.05], [-9.328, 3.082, -12.047], [-8.315, -1.704, -12.045], [-5.841, 0.316, -12.045], [-8.85, 1.43, -12.038], [-5.351, 6.5, -12.007], [-5.187, 4.703, -12.019], [-6.805, 5.459, -12.0], [-7.663, 0.013, -11.005], [-6.522, -4.11, -10.661], [-4.722, 3.092, -10.657], [-4.142, 7.679, -10.658], [-3.071, -0.127, -10.396], [-2.402, 2.847, -10.397], [-0.259, 0.678, -10.386], [-5.774, 5.549, -9.73], [-7.682, 0.003, -8.532], [-5.946, -3.325, -8.322], [-5.679, 3.169, -8.319], [-3.75, 6.812, -8.318], [-0.026, 0.012, -8.189], [-3.803, 0.022, -8.206], [-1.913, 3.302, -8.19], [-7.67, 4.415, -7.482], [-3.875, -2.219, -7.486], [-3.829, 4.471, -7.48], [-5.802, 1.015, -7.487], [-1.817, 7.776, -7.486], [-7.742, -2.134, -7.484], [-1.917, 1.113, -7.365], [-7.693, -2.221, -5.104], [-1.923, 7.773, -5.104], [-5.77, 1.11, -5.104], [-7.693, 4.442, -5.104], [-1.923, 1.11, -5.104], [-3.846, 4.442, -5.104], [-3.846, -2.221, -5.104], [-5.77, -1.11, -4.318], [-7.693, 2.221, -4.318], [-3.846, 2.221, -4.318], [-5.77, 5.552, -4.318], [-7.693, -4.442, -4.318], [-1.923, 5.552, -4.318], [-1.923, -1.11, -4.318], [-5.77, -1.11, -1.963], [-7.693, 2.221, -1.963], [-3.846, 2.221, -1.963], [-5.77, 5.552, -1.963], [-7.693, -4.442, -1.963], [-1.923, 5.552, -1.963], [-1.923, -1.11, -1.963], [-3.846, 0.0, -1.178], [-5.77, 3.331, -1.178], [-1.923, 3.331, -1.178], [-3.846, 6.662, -1.178], [-5.77, -3.331, -1.178], [-7.693, 0.0, -1.178], [-1.923, 9.993, -1.178], [-3.846, 0.0, 1.178], [-5.77, 3.331, 1.178], [-1.923, 3.331, 1.178], [-3.846, 6.662, 1.178], [-5.77, -3.331, 1.178], [-7.693, 0.0, 1.178], [-1.923, 9.993, 1.178], [-1.923, 1.11, 1.963], [-3.846, 4.442, 1.963], [-7.693, -2.221, 1.963], [-1.923, 7.773, 1.963], [-3.846, -2.221, 1.963], [-5.77, 1.11, 1.963], [-7.693, 4.442, 1.963], [-1.923, 1.11, 4.318], [-3.846, 4.442, 4.318], [-7.693, -2.221, 4.318], [-1.923, 7.773, 4.318], [-3.846, -2.221, 4.318], [-5.77, 1.11, 4.318], [-7.693, 4.442, 4.318], [-7.693, -4.442, 5.104], [-1.923, 5.552, 5.104], [-5.77, -1.11, 5.104], [-7.693, 2.221, 5.104], [-1.923, -1.11, 5.104], [-3.846, 2.221, 5.104], [-5.77, 5.552, 5.104], [-3.786, 2.183, 7.374], [-1.982, -1.206, 7.446], [-7.739, 2.188, 7.455], [-5.787, 5.597, 7.498], [-5.795, -1.079, 7.497], [-1.9, 5.591, 7.485], [-7.712, -4.416, 7.51], [-5.704, 3.29, 8.073], [-3.828, -0.004, 8.221], [-1.976, 3.366, 8.228], [-0.152, -0.015, 8.244], [-3.841, 6.602, 8.37], [-5.8, -3.251, 8.41], [-7.653, 0.033, 8.412], [-7.64, 4.235, 9.855], [-5.323, 2.671, 10.353], [-2.818, 3.677, 10.383], [-3.098, 0.063, 10.426], [-7.083, 0.907, 10.586], [-3.492, 5.911, 10.609], [-0.827, 0.109, 10.621], [-5.853, -3.142, 10.951], [-8.597, 1.319, 11.909], [-2.294, 6.896, 11.92], [-7.668, -3.651, 11.96], [-6.097, 3.682, 11.942], [-4.863, 4.96, 11.984], [-1.185, 1.758, 11.981], [-1.675, 3.427, 11.982], [-6.547, 5.362, 11.983], [-5.659, 0.204, 11.99], [-2.532, 8.612, 12.0], [-5.274, -1.489, 12.014], [-4.002, -0.337, 12.05], [-7.749, -1.106, 12.698], [-4.896, 7.354, 12.708], [-3.886, 2.222, 12.741], [-8.692, 3.945, 12.893], [-6.44, 2.703, 13.38], [-2.337, 4.205, 13.412], [-2.49, 5.976, 13.407], [-3.928, 4.995, 13.441], [-7.787, 1.56, 13.424], [-1.63, 0.983, 13.446], [-2.978, -0.144, 13.437], [-1.3, -0.723, 13.428], [-6.148, 0.966, 13.448], [-6.814, -3.513, 13.472], [-5.139, -4.008, 13.502], [-5.551, -2.31, 13.509], [-4.181, 3.884, 14.801], [-3.312, 6.692, 14.792], [-1.296, 4.538, 14.805], [-8.082, 0.607, 14.904], [-5.453, 2.827, 14.833], [-7.428, -2.679, 14.868], [-2.271, 1.736, 14.942], [-7.09, 3.388, 14.91], [-3.6, 8.323, 14.852], [-1.661, 6.208, 14.948], [-3.276, -1.062, 14.919], [-5.16, 1.146, 14.908], [-4.499, -2.172, 14.904], [-2.551, 3.372, 14.961], [-2.306, 9.464, 14.947], [-8.425, 2.286, 14.906], [-3.598, 0.628, 14.899], [-6.458, 0.032, 14.931], [-0.657, 1.175, 14.91], [-4.569, 5.545, 14.991], [-7.427, 5.01, 14.911], [-6.127, 6.119, 14.995], [-7.119, -4.387, 14.968], [-6.117, -1.579, 14.975], [-7.481, 2.455, 16.368], [-3.521, 5.851, 16.354], [-6.496, -2.542, 16.382], [-2.67, 0.781, 16.376], [-7.119, 0.772, 16.378], [-3.322, 4.124, 16.34], [-6.079, -4.241, 16.388], [-2.257, -0.913, 16.349], [-5.814, 1.944, 16.344], [-1.926, 5.155, 16.339], [-4.833, -3.041, 16.395], [-1.008, 0.302, 16.385], [-1.014, 2.819, 17.082], [-4.859, -0.498, 17.08], [-1.974, 7.824, 17.072], [-5.811, 4.491, 17.082], [-7.059, -1.796, 17.794], [-3.264, 1.504, 17.796], [-8.098, 3.127, 17.8], [-4.174, 6.545, 17.774], [-7.477, -0.105, 17.79], [-3.57, 3.229, 17.774], [-6.359, -5.143, 17.803], [-2.608, -1.757, 17.775], [-8.722, -1.33, 17.785], [-4.895, 2.114, 17.771], [-7.768, -6.163, 17.803], [-3.916, -2.902, 17.81], [-8.021, 0.621, 19.317], [-4.245, 3.968, 19.214], [-7.154, -4.392, 19.167], [-3.247, -1.043, 19.267], [-7.472, -2.766, 19.185], [-3.556, 0.583, 19.272], [-8.33, 2.249, 19.307], [-4.554, 5.591, 19.223], [-6.417, 0.028, 19.184], [-2.621, 3.407, 19.28], [-7.437, 5.092, 19.329], [-3.538, 8.387, 19.2], [-1.667, 6.2, 19.176], [-5.523, 2.825, 19.255], [-0.725, 1.128, 19.304], [-4.576, -2.152, 19.261], [-1.382, 4.511, 19.31], [-5.182, 1.13, 19.201], [-2.272, 9.445, 19.193], [-6.178, 6.161, 19.28], [-6.148, -1.663, 19.295], [-2.267, 1.712, 19.251], [-7.069, 3.41, 19.198], [-3.236, 6.704, 19.247], [-8.477, -0.376, 20.685], [-4.512, 3.066, 20.7], [-7.37, -5.261, 20.696], [-3.629, -1.98, 20.716], [-8.009, -2.041, 20.698], [-4.253, 1.334, 20.702], [-9.07, 2.998, 20.697], [-5.187, 6.322, 20.715], [-6.787, -0.801, 20.696], [-2.9, 2.422, 20.721], [-7.696, 4.04, 20.711], [-3.894, 7.504, 20.682], [-1.981, 0.057, 21.412], [-5.818, -3.278, 21.431], [-2.943, 5.037, 21.409], [-6.777, 1.705, 21.408], [-7.999, -4.563, 22.119], [-4.238, -1.285, 22.138], [-9.08, 0.354, 22.103], [-5.105, 3.781, 22.137], [-8.373, -2.881, 22.125], [-4.507, 0.436, 22.122], [-9.304, 2.091, 22.106], [-5.566, 5.455, 22.137], [-1.976, 2.605, 22.145], [-5.859, -0.652, 22.127], [-2.984, 7.696, 22.098], [-6.784, 4.205, 22.146]]}, "structure_relaxed_in_r2scan": {"lattice_angstrom": [[-1.923, 9.993, 0.0], [-7.693, -6.662, 0.0], [-1.949, 1.158, 38.674]], "species": ["B", "B", "B", "B", "B", "B", "B", "B", "B", "B", "B", "B", "B", "B", "B", "B", "B", "B", "B", "B", "B", "B", "B", "B", "B", "B", "B", "B", "B", "B", "B", "B", "B", "B", "B", "B", "Y", "Y", "Y", "Y", "B", "B", "B", "B", "B", "B", "B", "B", "B", "B", "B", "B", "Si", "Si", "Si", "Si", "Si", "Si", "Si", "Y", "Si", "Si", "Si", "Si", "Si", "Si", "Si", "Si", "Si", "Si", "Si", "Si", "Si", "Si", "Si", "Si", "Si", "Si", "Si", "Si", "Si", "Si", "Si", "Si", "Si", "Si", "Si", "Si", "Si", "Si", "Si", "Si", "Si", "Si", "Si", "Si", "Si", "Si", "Si", "Si", "Si", "Si", "Si", "Si", "Si", "Si", "Si", "Si", "Si", "Si", "Si", "Si", "Si", "Si", "Si", "Si", "Si", "Si", "Si", "Si", "Si", "Si", "Si", "Si", "Si", "Si", "Si", "Si", "Si", "Si", "Si", "Si", "Si", "Si", "Si", "Si", "Si", "Si", "Si", "Si", "Si", "Si", "Si", "Si", "Y", "Si", "Si", "Si", "Si", "Si", "Si", "Si", "B", "B", "B", "B", "B", "B", "B", "B", "B", "B", "B", "B", "Y", "Y", "Y", "Y", "B", "B", "B", "B", "B", "B", "B", "B", "B", "B", "B", "B", "B", "B", "B", "B", "B", "B", "B", "B", "B", "B", "B", "B", "B", "B", "B", "B", "B", "B", "B", "B", "B", "B", "B", "B", "B", "B", "B", "B", "B", "B", "B", "B", "B", "B", "B", "B", "Y", "Y", "Y", "Y", "B", "B", "B", "B", "B", "B", "B", "B", "B", "B", "B", "B", "B", "B", "B", "B", "B", "B", "B", "B", "B", "B", "B", "B", "B", "B", "B", "B", "B", "B", "B", "B", "B", "B", "B", "B", "B", "B", "B", "B", "B", "B", "B", "B", "B", "B", "B", "B", "Y", "Y", "Y", "Y", "B", "B", "B", "B", "B", "B", "B", "B", "B", "B", "B", "B"], "cartesian_positions_angstrom": [[-1.315, 5.514, -15.048], [-8.048, 1.699, -15.047], [-6.067, -0.56, -15.043], [-7.073, -3.301, -15.017], [-7.367, -1.683, -15.02], [-5.175, 2.204, -14.997], [-0.358, 0.535, -14.991], [-3.189, 7.749, -14.989], [-6.425, 1.134, -15.006], [-3.545, 1.642, -14.983], [-2.558, 4.432, -15.01], [-3.214, 0.03, -14.981], [-4.509, -1.097, -14.995], [-8.355, 3.316, -15.005], [-1.595, -0.548, -14.985], [-1.638, 7.199, -15.005], [-4.49, 6.638, -14.983], [-2.234, 2.744, -14.957], [-7.043, 4.433, -14.968], [-5.488, 3.884, -14.974], [-4.184, 5.019, -14.972], [-0.675, 2.216, -14.951], [-4.199, -2.79, -14.973], [-5.453, -3.86, -14.971], [-8.062, -0.932, -13.609], [-6.707, 0.159, -13.598], [-8.331, 0.788, -13.601], [-7.365, -4.189, -13.525], [-4.221, 2.39, -13.529], [-1.893, -1.496, -13.527], [-4.529, 4.099, -13.506], [-3.213, -2.624, -13.513], [-5.742, -4.792, -13.505], [-7.096, -5.939, -13.518], [-3.545, -0.881, -13.51], [-2.857, 3.517, -13.507], [-1.935, 1.117, -12.756], [-5.761, -2.16, -12.781], [-2.848, 6.065, -12.782], [-6.801, 2.756, -12.784], [-7.841, -3.363, -12.11], [-4.694, 1.565, -12.116], [-2.858, 8.485, -12.12], [-1.83, 3.726, -12.112], [-4.231, -0.102, -12.104], [-9.343, 3.066, -12.112], [-8.292, -1.704, -12.09], [-5.914, 0.337, -12.081], [-8.879, 1.389, -12.084], [-5.343, 6.485, -12.045], [-5.194, 4.703, -12.04], [-6.802, 5.466, -12.038], [-7.696, 0.013, -10.984], [-6.522, -4.103, -10.671], [-4.749, 3.074, -10.675], [-4.141, 7.673, -10.677], [-3.302, -0.301, -10.394], [-2.463, 3.092, -10.389], [-0.031, 0.61, -10.386], [-5.778, 5.552, -9.773], [-7.695, 0.003, -8.535], [-5.939, -3.343, -8.309], [-5.678, 3.194, -8.306], [-3.777, 6.809, -8.307], [-0.006, -0.006, -8.17], [-3.842, 0.005, -8.174], [-1.918, 3.331, -8.164], [-7.66, 4.404, -7.47], [-3.894, -2.231, -7.469], [-3.833, 4.488, -7.467], [-5.823, 1.026, -7.478], [-1.826, 7.764, -7.474], [-7.735, -2.129, -7.473], [-1.922, 1.109, -7.397], [-7.693, -2.221, -5.104], [-1.923, 7.773, -5.104], [-5.77, 1.11, -5.104], [-7.693, 4.442, -5.104], [-1.923, 1.11, -5.104], [-3.846, 4.442, -5.104], [-3.846, -2.221, -5.104], [-5.77, -1.11, -4.318], [-7.693, 2.221, -4.318], [-3.846, 2.221, -4.318], [-5.77, 5.552, -4.318], [-7.693, -4.442, -4.318], [-1.923, 5.552, -4.318], [-1.923, -1.11, -4.318], [-5.77, -1.11, -1.963], [-7.693, 2.221, -1.963], [-3.846, 2.221, -1.963], [-5.77, 5.552, -1.963], [-7.693, -4.442, -1.963], [-1.923, 5.552, -1.963], [-1.923, -1.11, -1.963], [-3.846, 0.0, -1.178], [-5.77, 3.331, -1.178], [-1.923, 3.331, -1.178], [-3.846, 6.662, -1.178], [-5.77, -3.331, -1.178], [-7.693, 0.0, -1.178], [-1.923, 9.993, -1.178], [-3.846, 0.0, 1.178], [-5.77, 3.331, 1.178], [-1.923, 3.331, 1.178], [-3.846, 6.662, 1.178], [-5.77, -3.331, 1.178], [-7.693, 0.0, 1.178], [-1.923, 9.993, 1.178], [-1.923, 1.11, 1.963], [-3.846, 4.442, 1.963], [-7.693, -2.221, 1.963], [-1.923, 7.773, 1.963], [-3.846, -2.221, 1.963], [-5.77, 1.11, 1.963], [-7.693, 4.442, 1.963], [-1.923, 1.11, 4.318], [-3.846, 4.442, 4.318], [-7.693, -2.221, 4.318], [-1.923, 7.773, 4.318], [-3.846, -2.221, 4.318], [-5.77, 1.11, 4.318], [-7.693, 4.442, 4.318], [-7.693, -4.442, 5.104], [-1.923, 5.552, 5.104], [-5.77, -1.11, 5.104], [-7.693, 2.221, 5.104], [-1.923, -1.11, 5.104], [-3.846, 2.221, 5.104], [-5.77, 5.552, 5.104], [-3.772, 2.183, 7.385], [-1.983, -1.213, 7.444], [-7.74, 2.198, 7.463], [-5.776, 5.593, 7.485], [-5.812, -1.078, 7.49], [-1.894, 5.597, 7.476], [-7.683, -4.423, 7.504], [-5.689, 3.291, 8.091], [-3.844, -0.02, 8.21], [-1.934, 3.363, 8.217], [-0.164, -0.024, 8.259], [-3.835, 6.588, 8.368], [-5.776, -3.247, 8.416], [-7.66, 0.048, 8.413], [-7.632, 4.247, 9.86], [-5.399, 2.592, 10.363], [-2.672, 3.75, 10.396], [-3.133, 0.054, 10.424], [-7.108, 0.904, 10.602], [-3.512, 5.896, 10.624], [-0.862, 0.107, 10.638], [-5.833, -3.156, 10.963], [-8.614, 1.269, 12.002], [-2.342, 6.898, 12.0], [-7.63, -3.634, 12.01], [-6.111, 3.653, 11.983], [-4.868, 4.912, 12.042], [-1.151, 1.787, 12.064], [-1.633, 3.446, 12.041], [-6.581, 5.314, 12.02], [-5.652, 0.16, 12.034], [-2.527, 8.616, 12.054], [-5.224, -1.52, 12.056], [-3.976, -0.324, 12.107], [-7.754, -1.1, 12.718], [-4.865, 7.326, 12.758], [-3.862, 2.248, 12.769], [-8.698, 3.922, 12.919], [-6.421, 2.671, 13.457], [-2.29, 4.236, 13.471], [-2.56, 5.997, 13.471], [-3.922, 4.913, 13.468], [-7.765, 1.514, 13.485], [-1.6, 0.966, 13.5], [-2.966, -0.131, 13.509], [-1.301, -0.74, 13.493], [-6.126, 0.94, 13.486], [-6.813, -3.471, 13.528], [-5.171, -4.056, 13.536], [-5.481, -2.337, 13.55], [-4.207, 3.915, 14.91], [-3.262, 6.721, 14.932], [-1.308, 4.491, 14.925], [-8.068, 0.586, 14.958], [-5.451, 2.834, 14.923], [-7.444, -2.711, 14.965], [-2.282, 1.724, 14.96], [-7.079, 3.391, 14.957], [-3.569, 8.339, 14.949], [-1.626, 6.18, 14.957], [-3.266, -1.071, 14.976], [-5.151, 1.143, 14.958], [-4.509, -2.148, 14.99], [-2.589, 3.342, 14.96], [-2.267, 9.475, 14.969], [-8.396, 2.271, 14.96], [-3.594, 0.613, 14.974], [-6.455, 0.019, 14.951], [-0.652, 1.168, 14.976], [-4.557, 5.604, 14.96], [-7.397, 5.012, 14.989], [-6.108, 6.159, 14.966], [-7.102, -4.409, 14.981], [-6.145, -1.591, 14.975], [-7.436, 2.466, 16.42], [-3.578, 5.804, 16.414], [-6.472, -2.523, 16.431], [-2.626, 0.802, 16.433], [-7.086, 0.761, 16.419], [-3.26, 4.093, 16.403], [-6.131, -4.232, 16.436], [-2.278, -0.912, 16.423], [-5.781, 1.92, 16.411], [-1.934, 5.229, 16.405], [-4.822, -3.086, 16.436], [-0.977, 0.245, 16.437], [-1.0, 2.818, 17.152], [-4.844, -0.503, 17.156], [-1.96, 7.819, 17.146], [-5.808, 4.492, 17.158], [-7.068, -1.826, 17.861], [-3.231, 1.506, 17.862], [-8.036, 3.171, 17.852], [-4.189, 6.497, 17.848], [-7.4, -0.118, 17.857], [-3.56, 3.218, 17.856], [-6.435, -5.116, 17.867], [-2.592, -1.787, 17.86], [-8.717, -1.263, 17.845], [-4.877, 2.088, 17.852], [-7.758, -6.245, 17.864], [-3.912, -2.921, 17.861], [-8.051, 0.628, 19.318], [-4.21, 3.963, 19.327], [-7.096, -4.374, 19.321], [-3.249, -1.039, 19.325], [-7.408, -2.76, 19.309], [-3.559, 0.576, 19.321], [-8.366, 2.242, 19.31], [-4.52, 5.577, 19.318], [-6.426, 0.061, 19.321], [-2.582, 3.396, 19.322], [-7.39, 5.062, 19.326], [-3.543, 8.394, 19.317], [-1.663, 6.167, 19.296], [-5.51, 2.833, 19.327], [-0.704, 1.16, 19.335], [-4.549, -2.168, 19.327], [-1.338, 4.475, 19.318], [-5.183, 1.141, 19.31], [-2.3, 9.465, 19.313], [-6.149, 6.135, 19.316], [-6.106, -1.633, 19.329], [-2.259, 1.703, 19.334], [-7.067, 3.372, 19.321], [-3.219, 6.705, 19.305], [-8.394, -0.311, 20.763], [-4.538, 3.043, 20.794], [-7.421, -5.292, 20.791], [-3.578, -1.958, 20.787], [-8.044, -2.013, 20.773], [-4.214, 1.33, 20.785], [-9.016, 2.99, 20.768], [-5.183, 6.328, 20.78], [-6.741, -0.866, 20.786], [-2.892, 2.469, 20.796], [-7.701, 4.128, 20.786], [-3.859, 7.458, 20.769], [-1.96, 0.051, 21.476], [-5.805, -3.285, 21.491], [-2.926, 5.044, 21.476], [-6.768, 1.711, 21.479], [-8.023, -4.586, 22.226], [-4.183, -1.266, 22.222], [-8.999, 0.396, 22.187], [-5.14, 3.742, 22.238], [-8.348, -2.885, 22.218], [-4.519, 0.446, 22.229], [-9.322, 2.107, 22.192], [-5.5, 5.448, 22.225], [-1.984, 2.648, 22.234], [-5.83, -0.706, 22.227], [-2.951, 7.632, 22.191], [-6.796, 4.296, 22.224]]}}, {"contact_face": "(111)", "contact_strains_percent": [-3.9, -3.9], "area_angstrom2": 89.7, "formula": "B168Si98Y17", "electron_barrier_eV": 0.36, "hole_barrier_eV": 0.76, "interface_energy_J_per_m2": 1.54, "rough_electron_barriers_at_the_semiconductors_upper_and_lower_faces_from_the_field_in_its_middle_eV": [0.76, -0.04], "k_mesh": [4, 4, 1], "largest_force_eV_per_angstrom": 0.082, "relaxation_settled": true, "thickest_mixed_layer_angstrom": 1.2, "contact_atoms": 185, "contact_atoms_over_3.6_angstrom_from_the_semiconductors": 128, "structure_from_the_learned_potential": {"lattice_angstrom": [[-1.923, 9.993, 0.0], [-7.693, -6.662, 0.0], [-3.802, -1.451, 38.461]], "species": ["B", "B", "B", "B", "B", "B", "B", "B", "B", "B", "B", "B", "B", "B", "B", "B", "B", "B", "B", "B", "B", "B", "B", "B", "B", "B", "B", "B", "B", "B", "B", "B", "B", "B", "B", "B", "Y", "Y", "Y", "Y", "B", "B", "B", "B", "B", "B", "B", "B", "B", "B", "B", "B", "Si", "Si", "Si", "Si", "Si", "Si", "Si", "Y", "Si", "Si", "Si", "Si", "Si", "Si", "Si", "Si", "Si", "Si", "Si", "Si", "Si", "Si", "Si", "Si", "Si", "Si", "Si", "Si", "Si", "Si", "Si", "Si", "Si", "Si", "Si", "Si", "Si", "Si", "Si", "Si", "Si", "Si", "Si", "Si", "Si", "Si", "Si", "Si", "Si", "Si", "Si", "Si", "Si", "Si", "Si", "Si", "Si", "Si", "Si", "Si", "Si", "Si", "Si", "Si", "Si", "Si", "Si", "Si", "Si", "Si", "Si", "Si", "Si", "Si", "Si", "Si", "Si", "Si", "Si", "Si", "Si", "Si", "Si", "Si", "Si", "Si", "Si", "Si", "Si", "Si", "Si", "Si", "Si", "Si", "Si", "Si", "Si", "Si", "Si", "B", "B", "B", "B", "B", "B", "B", "B", "B", "B", "B", "B", "Y", "Y", "Y", "Y", "B", "B", "B", "B", "B", "B", "B", "B", "B", "B", "B", "B", "B", "B", "B", "B", "B", "B", "B", "B", "B", "B", "B", "B", "B", "B", "B", "B", "B", "B", "B", "B", "B", "B", "B", "B", "B", "B", "B", "B", "B", "B", "B", "B", "B", "B", "B", "B", "Y", "Y", "Y", "Y", "B", "B", "B", "B", "B", "B", "B", "B", "B", "B", "B", "B", "B", "B", "B", "B", "B", "B", "B", "B", "B", "B", "B", "B", "B", "B", "B", "B", "B", "B", "B", "B", "B", "B", "B", "B", "B", "B", "B", "B", "B", "B", "B", "B", "B", "B", "B", "B", "Y", "Y", "Y", "Y", "B", "B", "B", "B", "B", "B", "B", "B", "B", "B", "B", "B"], "cartesian_positions_angstrom": [[-6.136, -0.282, -15.056], [-4.573, -0.854, -15.04], [-1.665, 7.577, -14.922], [-8.033, 2.015, -15.001], [-2.31, 3.066, -14.955], [-7.088, 4.752, -14.896], [-5.527, 4.224, -14.905], [-0.741, 2.549, -14.921], [-1.664, -0.197, -14.989], [-7.449, -1.374, -14.899], [-1.36, 5.877, -14.974], [-4.494, 6.959, -14.977], [-8.381, 3.633, -14.958], [-3.232, 8.123, -14.846], [-0.393, 0.866, -14.918], [-7.12, -2.996, -14.897], [-3.596, 1.93, -14.858], [-3.316, 0.3, -14.84], [-6.409, 1.421, -14.884], [-4.197, 5.332, -14.916], [-4.205, -2.518, -14.848], [-5.188, 2.536, -14.887], [-5.484, -3.56, -14.876], [-2.579, 4.769, -14.873], [-7.019, -0.358, -13.546], [-8.704, 0.108, -13.521], [-7.466, 1.327, -13.505], [-3.933, -1.417, -13.498], [-2.508, -0.434, -13.473], [-8.102, 4.554, -13.46], [-3.231, 2.888, -13.434], [-7.802, -4.834, -13.444], [-4.274, 7.799, -13.44], [-4.91, 3.493, -13.411], [-6.445, -3.7, -13.402], [-3.551, 4.607, -13.392], [-1.991, 9.145, -12.78], [-0.95, 4.233, -12.754], [-4.874, 0.947, -12.727], [-5.874, 5.841, -12.725], [-6.489, -1.004, -12.081], [-4.793, -1.496, -12.046], [-5.945, 3.268, -12.031], [-2.321, 0.476, -12.017], [-1.851, 6.62, -12.026], [-2.55, 2.207, -12.007], [-3.549, 7.037, -12.036], [-0.974, 1.531, -11.99], [-7.615, 3.813, -11.994], [-7.171, 2.109, -11.987], [-6.065, -2.726, -11.973], [-3.009, 5.356, -11.89], [-7.804, 0.386, -10.982], [-3.201, -0.782, -10.77], [-7.355, -5.763, -10.59], [-2.864, 3.64, -10.585], [-5.92, -4.036, -10.457], [-4.297, 6.128, -10.367], [-5.207, 3.886, -10.347], [-5.772, -1.274, -9.749], [-7.765, 0.133, -8.43], [-3.659, -0.053, -8.401], [0.006, 0.066, -8.392], [-1.992, 3.399, -8.374], [-5.733, 3.335, -8.176], [-3.818, 6.597, -8.164], [-5.754, -3.494, -8.126], [-5.716, 1.067, -7.539], [-7.743, -2.19, -7.528], [-1.88, 1.18, -7.519], [-1.939, 7.842, -7.518], [-3.814, -2.247, -7.442], [-7.698, 4.316, -7.394], [-3.829, 4.416, -7.362], [-7.693, -2.221, -5.104], [-1.923, 7.773, -5.104], [-5.77, 1.11, -5.104], [-7.693, 4.442, -5.104], [-1.923, 1.11, -5.104], [-3.846, 4.442, -5.104], [-3.846, -2.221, -5.104], [-5.77, -1.11, -4.318], [-7.693, 2.221, -4.318], [-3.846, 2.221, -4.318], [-5.77, 5.552, -4.318], [-7.693, -4.442, -4.318], [-1.923, 5.552, -4.318], [-1.923, -1.11, -4.318], [-5.77, -1.11, -1.963], [-7.693, 2.221, -1.963], [-3.846, 2.221, -1.963], [-5.77, 5.552, -1.963], [-7.693, -4.442, -1.963], [-1.923, 5.552, -1.963], [-1.923, -1.11, -1.963], [-3.846, 0.0, -1.178], [-5.77, 3.331, -1.178], [-1.923, 3.331, -1.178], [-3.846, 6.662, -1.178], [-5.77, -3.331, -1.178], [-7.693, 0.0, -1.178], [-1.923, 9.993, -1.178], [-3.846, 0.0, 1.178], [-5.77, 3.331, 1.178], [-1.923, 3.331, 1.178], [-3.846, 6.662, 1.178], [-5.77, -3.331, 1.178], [-7.693, 0.0, 1.178], [-1.923, 9.993, 1.178], [-1.923, 1.11, 1.963], [-3.846, 4.442, 1.963], [-7.693, -2.221, 1.963], [-1.923, 7.773, 1.963], [-3.846, -2.221, 1.963], [-5.77, 1.11, 1.963], [-7.693, 4.442, 1.963], [-1.923, 1.11, 4.318], [-3.846, 4.442, 4.318], [-7.693, -2.221, 4.318], [-1.923, 7.773, 4.318], [-3.846, -2.221, 4.318], [-5.77, 1.11, 4.318], [-7.693, 4.442, 4.318], [-7.693, -4.442, 5.104], [-1.923, 5.552, 5.104], [-5.77, -1.11, 5.104], [-7.693, 2.221, 5.104], [-1.923, -1.11, 5.104], [-3.846, 2.221, 5.104], [-5.77, 5.552, 5.104], [-5.795, -1.115, 7.417], [-5.763, 5.538, 7.417], [-1.924, -1.092, 7.418], [-7.745, -4.446, 7.505], [-3.836, 2.265, 7.505], [-1.902, 5.514, 7.506], [-7.699, 2.22, 7.519], [-3.876, -0.001, 8.158], [-5.763, -3.348, 8.16], [-3.845, 6.684, 8.161], [-7.669, -0.022, 8.317], [-5.776, 3.37, 8.316], [-0.041, -0.017, 8.317], [-1.931, 3.329, 8.457], [-4.6, 0.057, 10.353], [-5.45, -4.008, 10.356], [-3.436, 7.274, 10.358], [-6.865, -0.1, 10.542], [-2.425, 9.308, 10.538], [-6.119, 4.093, 10.542], [-1.932, 3.323, 10.909], [-2.031, -0.117, 11.922], [-4.865, 5.132, 11.92], [-7.118, 1.404, 11.912], [-6.603, -1.705, 11.925], [-8.692, 2.114, 11.908], [-7.288, 3.121, 11.917], [-3.199, 4.639, 11.966], [-2.439, 1.571, 11.964], [-7.859, -2.903, 11.969], [-6.184, -3.386, 12.001], [-3.697, 0.364, 12.002], [-3.612, 6.331, 12.005], [-3.857, -2.229, 12.591], [-8.762, -0.576, 12.667], [-7.662, -5.472, 12.662], [-4.763, 2.693, 12.668], [-5.457, -4.193, 13.367], [-6.41, 0.796, 13.366], [-1.558, -0.865, 13.394], [-4.761, 0.138, 13.368], [-1.882, 8.466, 13.359], [-5.747, 5.116, 13.387], [-3.28, 7.364, 13.374], [-7.11, 4.039, 13.371], [-6.184, -0.926, 13.396], [-2.683, 3.987, 13.484], [-0.983, 3.633, 13.489], [-2.14, 2.336, 13.486], [-2.613, -1.141, 14.784], [-7.401, 0.523, 14.809], [-5.433, -1.703, 14.797], [-6.455, -4.463, 14.804], [-2.543, 6.625, 14.808], [-6.406, 3.316, 14.835], [-8.037, -3.961, 14.815], [-8.954, 1.098, 14.843], [-5.447, 6.134, 14.803], [-9.317, 2.791, 14.806], [-4.497, 1.131, 14.816], [-2.197, 5.003, 14.81], [-4.157, -0.564, 14.864], [-5.155, -3.328, 14.874], [-5.113, 4.461, 14.923], [-6.12, 1.685, 14.854], [-3.266, 2.244, 14.809], [-8.048, 3.853, 14.847], [-1.344, -0.013, 14.954], [-4.174, 7.181, 14.882], [-3.541, 3.932, 14.991], [-1.669, 1.617, 14.993], [-7.046, -1.165, 14.944], [-8.29, -2.263, 14.997], [-1.222, 2.61, 16.348], [-5.182, -0.808, 16.294], [-2.256, 7.544, 16.293], [-6.097, 4.212, 16.338], [-2.901, 3.034, 16.346], [-6.781, -0.155, 16.332], [-3.886, 8.214, 16.292], [-7.725, 4.829, 16.297], [-1.689, 4.29, 16.353], [-5.445, 0.938, 16.309], [-2.504, 9.252, 16.339], [-6.346, 5.916, 16.3], [-7.701, 2.213, 17.021], [-3.853, 5.544, 17.03], [-6.741, -2.789, 17.042], [-2.897, 0.535, 17.039], [-0.655, 1.868, 17.762], [-4.586, -1.54, 17.727], [-1.62, 6.89, 17.72], [-5.434, 3.543, 17.749], [-6.711, -5.348, 17.722], [-2.898, -1.951, 17.73], [-7.684, -0.361, 17.751], [-3.819, 2.867, 17.768], [-0.302, 0.147, 17.762], [-4.099, -3.214, 17.743], [-1.347, 5.184, 17.765], [-5.194, 1.824, 17.739], [-1.626, 1.67, 19.235], [-5.464, -1.636, 19.258], [-2.614, 6.628, 19.121], [-6.463, 3.277, 19.144], [-8.017, 3.843, 19.16], [-4.191, 7.142, 19.104], [-7.032, -1.116, 19.212], [-3.182, 2.237, 19.278], [-8.022, -3.861, 19.2], [-4.128, -0.553, 19.104], [-9.009, 1.104, 19.239], [-5.192, 4.42, 19.278], [-9.316, 2.728, 19.24], [-5.512, 6.048, 19.266], [-8.331, -2.244, 19.194], [-4.442, 1.078, 19.127], [-6.407, -4.444, 19.198], [-2.527, -1.152, 19.254], [-7.36, 0.565, 19.224], [-3.541, 3.912, 19.152], [-1.313, -0.032, 19.215], [-5.184, -3.332, 19.132], [-2.271, 4.957, 19.229], [-6.08, 1.606, 19.255], [-8.956, 3.687, 20.667], [-5.077, 7.039, 20.63], [-8.003, -1.311, 20.658], [-4.222, 1.945, 20.654], [-0.996, 0.888, 20.679], [-4.826, -2.514, 20.644], [-1.958, 5.978, 20.631], [-5.81, 2.657, 20.654], [-7.41, -4.602, 20.664], [-3.603, -1.272, 20.64], [-8.298, 0.393, 20.689], [-4.398, 3.672, 20.655], [-5.784, -0.017, 21.381], [-1.928, 3.309, 21.363], [-6.741, 4.973, 21.371], [-2.888, 8.331, 21.377], [-8.379, 2.955, 22.087], [-4.532, 6.287, 22.044], [-7.336, -1.997, 22.067], [-3.583, 1.291, 22.086], [-6.728, 2.467, 22.087], [-2.873, 5.817, 22.054], [-5.739, -2.688, 22.08], [-1.926, 0.724, 22.099], [-7.977, 1.252, 22.121], [-4.104, 4.582, 22.071], [-7.14, -3.721, 22.098], [-3.259, -0.401, 22.062]]}, "structure_relaxed_in_r2scan": {"lattice_angstrom": [[-1.923, 9.993, 0.0], [-7.693, -6.662, 0.0], [-3.786, -1.435, 38.572]], "species": ["B", "B", "B", "B", "B", "B", "B", "B", "B", "B", "B", "B", "B", "B", "B", "B", "B", "B", "B", "B", "B", "B", "B", "B", "B", "B", "B", "B", "B", "B", "B", "B", "B", "B", "B", "B", "Y", "Y", "Y", "Y", "B", "B", "B", "B", "B", "B", "B", "B", "B", "B", "B", "B", "Si", "Si", "Si", "Si", "Si", "Si", "Si", "Y", "Si", "Si", "Si", "Si", "Si", "Si", "Si", "Si", "Si", "Si", "Si", "Si", "Si", "Si", "Si", "Si", "Si", "Si", "Si", "Si", "Si", "Si", "Si", "Si", "Si", "Si", "Si", "Si", "Si", "Si", "Si", "Si", "Si", "Si", "Si", "Si", "Si", "Si", "Si", "Si", "Si", "Si", "Si", "Si", "Si", "Si", "Si", "Si", "Si", "Si", "Si", "Si", "Si", "Si", "Si", "Si", "Si", "Si", "Si", "Si", "Si", "Si", "Si", "Si", "Si", "Si", "Si", "Si", "Si", "Si", "Si", "Si", "Si", "Si", "Si", "Si", "Si", "Si", "Si", "Si", "Si", "Si", "Si", "Si", "Si", "Si", "Si", "Si", "Si", "Si", "Si", "B", "B", "B", "B", "B", "B", "B", "B", "B", "B", "B", "B", "Y", "Y", "Y", "Y", "B", "B", "B", "B", "B", "B", "B", "B", "B", "B", "B", "B", "B", "B", "B", "B", "B", "B", "B", "B", "B", "B", "B", "B", "B", "B", "B", "B", "B", "B", "B", "B", "B", "B", "B", "B", "B", "B", "B", "B", "B", "B", "B", "B", "B", "B", "B", "B", "Y", "Y", "Y", "Y", "B", "B", "B", "B", "B", "B", "B", "B", "B", "B", "B", "B", "B", "B", "B", "B", "B", "B", "B", "B", "B", "B", "B", "B", "B", "B", "B", "B", "B", "B", "B", "B", "B", "B", "B", "B", "B", "B", "B", "B", "B", "B", "B", "B", "B", "B", "B", "B", "Y", "Y", "Y", "Y", "B", "B", "B", "B", "B", "B", "B", "B", "B", "B", "B", "B"], "cartesian_positions_angstrom": [[-6.133, -0.239, -14.998], [-4.581, -0.788, -14.974], [-1.71, 7.536, -15.008], [-8.105, 2.001, -14.964], [-2.302, 3.093, -14.946], [-7.119, 4.735, -14.962], [-5.558, 4.209, -14.965], [-0.746, 2.555, -14.946], [-1.657, -0.216, -14.988], [-7.434, -1.374, -14.978], [-1.364, 5.848, -14.969], [-4.56, 6.929, -14.951], [-8.425, 3.618, -14.932], [-3.273, 8.078, -14.955], [-0.415, 0.863, -14.97], [-7.122, -2.992, -14.948], [-3.591, 1.948, -14.948], [-3.287, 0.33, -14.964], [-6.457, 1.455, -14.98], [-4.245, 5.316, -14.924], [-4.254, -2.484, -14.94], [-5.21, 2.529, -14.945], [-5.497, -3.559, -14.934], [-2.607, 4.779, -14.941], [-7.098, -0.426, -13.561], [-8.745, 0.159, -13.563], [-7.422, 1.284, -13.533], [-3.952, -1.516, -13.504], [-2.603, -0.418, -13.523], [-8.092, 4.548, -13.476], [-3.271, 2.853, -13.479], [-7.808, -4.879, -13.491], [-4.248, 7.824, -13.478], [-4.934, 3.5, -13.48], [-6.464, -3.723, -13.462], [-3.537, 4.568, -13.458], [-2.011, 9.159, -12.808], [-0.98, 4.204, -12.777], [-4.89, 0.929, -12.794], [-5.854, 5.854, -12.767], [-6.538, -1.046, -12.086], [-4.825, -1.534, -12.048], [-5.946, 3.278, -12.063], [-2.398, 0.467, -12.067], [-1.858, 6.65, -12.058], [-2.581, 2.21, -12.035], [-3.534, 7.055, -12.073], [-1.011, 1.493, -12.064], [-7.621, 3.787, -12.019], [-7.147, 2.071, -12.01], [-6.109, -2.758, -11.998], [-3.031, 5.375, -11.983], [-7.82, 0.369, -10.99], [-3.261, -0.788, -10.797], [-7.394, -5.788, -10.596], [-2.903, 3.653, -10.602], [-6.042, -4.033, -10.456], [-4.26, 6.145, -10.388], [-5.229, 3.918, -10.357], [-5.824, -1.292, -9.776], [-7.777, 0.113, -8.411], [-3.704, -0.052, -8.396], [-0.007, 0.068, -8.381], [-1.992, 3.407, -8.388], [-5.75, 3.335, -8.187], [-3.819, 6.597, -8.169], [-5.764, -3.486, -8.116], [-5.729, 1.063, -7.536], [-7.75, -2.19, -7.512], [-1.899, 1.184, -7.524], [-1.95, 7.846, -7.51], [-3.817, -2.248, -7.444], [-7.71, 4.319, -7.394], [-3.834, 4.411, -7.365], [-7.693, -2.221, -5.104], [-1.923, 7.773, -5.104], [-5.77, 1.11, -5.104], [-7.693, 4.442, -5.104], [-1.923, 1.11, -5.104], [-3.846, 4.442, -5.104], [-3.846, -2.221, -5.104], [-5.77, -1.11, -4.318], [-7.693, 2.221, -4.318], [-3.846, 2.221, -4.318], [-5.77, 5.552, -4.318], [-7.693, -4.442, -4.318], [-1.923, 5.552, -4.318], [-1.923, -1.11, -4.318], [-5.77, -1.11, -1.963], [-7.693, 2.221, -1.963], [-3.846, 2.221, -1.963], [-5.77, 5.552, -1.963], [-7.693, -4.442, -1.963], [-1.923, 5.552, -1.963], [-1.923, -1.11, -1.963], [-3.846, 0.0, -1.178], [-5.77, 3.331, -1.178], [-1.923, 3.331, -1.178], [-3.846, 6.662, -1.178], [-5.77, -3.331, -1.178], [-7.693, 0.0, -1.178], [-1.923, 9.993, -1.178], [-3.846, 0.0, 1.178], [-5.77, 3.331, 1.178], [-1.923, 3.331, 1.178], [-3.846, 6.662, 1.178], [-5.77, -3.331, 1.178], [-7.693, 0.0, 1.178], [-1.923, 9.993, 1.178], [-1.923, 1.11, 1.963], [-3.846, 4.442, 1.963], [-7.693, -2.221, 1.963], [-1.923, 7.773, 1.963], [-3.846, -2.221, 1.963], [-5.77, 1.11, 1.963], [-7.693, 4.442, 1.963], [-1.923, 1.11, 4.318], [-3.846, 4.442, 4.318], [-7.693, -2.221, 4.318], [-1.923, 7.773, 4.318], [-3.846, -2.221, 4.318], [-5.77, 1.11, 4.318], [-7.693, 4.442, 4.318], [-7.693, -4.442, 5.104], [-1.923, 5.552, 5.104], [-5.77, -1.11, 5.104], [-7.693, 2.221, 5.104], [-1.923, -1.11, 5.104], [-3.846, 2.221, 5.104], [-5.77, 5.552, 5.104], [-5.785, -1.106, 7.419], [-5.772, 5.532, 7.417], [-1.912, -1.1, 7.417], [-7.747, -4.46, 7.497], [-3.826, 2.274, 7.5], [-1.887, 5.518, 7.498], [-7.692, 2.219, 7.513], [-3.855, 0.005, 8.15], [-5.773, -3.345, 8.151], [-3.842, 6.665, 8.148], [-7.658, -0.016, 8.317], [-5.771, 3.365, 8.317], [-0.029, -0.026, 8.313], [-1.917, 3.336, 8.44], [-4.58, 0.099, 10.343], [-5.472, -4.011, 10.344], [-3.4, 7.25, 10.338], [-6.833, -0.07, 10.545], [-2.416, 9.284, 10.539], [-6.129, 4.111, 10.546], [-1.917, 3.338, 10.855], [-2.047, -0.09, 11.95], [-4.828, 5.163, 11.954], [-7.131, 1.392, 11.985], [-6.579, -1.724, 11.96], [-8.692, 2.167, 11.98], [-7.253, 3.128, 11.993], [-3.152, 4.686, 11.952], [-2.469, 1.593, 11.964], [-7.829, -2.931, 11.952], [-6.147, -3.404, 12.032], [-3.722, 0.379, 12.035], [-3.586, 6.377, 12.035], [-3.85, -2.22, 12.62], [-8.72, -0.551, 12.662], [-7.656, -5.488, 12.658], [-4.775, 2.722, 12.67], [-5.456, -4.199, 13.422], [-6.432, 0.781, 13.421], [-1.594, -0.881, 13.403], [-4.755, 0.174, 13.424], [-1.881, 8.532, 13.421], [-5.743, 5.168, 13.404], [-3.244, 7.376, 13.429], [-7.061, 4.036, 13.433], [-6.126, -0.929, 13.413], [-2.595, 4.087, 13.47], [-0.934, 3.55, 13.47], [-2.229, 2.379, 13.477], [-2.579, -1.111, 14.862], [-7.398, 0.551, 14.877], [-5.447, -1.683, 14.876], [-6.429, -4.438, 14.877], [-2.571, 6.64, 14.894], [-6.405, 3.304, 14.898], [-7.99, -3.897, 14.896], [-8.955, 1.093, 14.876], [-5.439, 6.115, 14.875], [-9.28, 2.79, 14.895], [-4.47, 1.115, 14.893], [-2.256, 5.019, 14.91], [-4.138, -0.576, 14.88], [-5.133, -3.3, 14.891], [-5.114, 4.42, 14.872], [-6.096, 1.688, 14.894], [-3.222, 2.198, 14.91], [-8.034, 3.866, 14.897], [-1.279, 0.024, 14.882], [-4.197, 7.196, 14.892], [-3.559, 3.879, 14.902], [-1.588, 1.637, 14.916], [-7.076, -1.124, 14.888], [-8.32, -2.197, 14.914], [-1.262, 2.577, 16.364], [-5.107, -0.756, 16.343], [-2.218, 7.575, 16.346], [-6.074, 4.245, 16.352], [-2.911, 3.143, 16.365], [-6.753, -0.19, 16.351], [-3.873, 8.138, 16.343], [-7.723, 4.808, 16.351], [-1.597, 4.284, 16.366], [-5.445, 0.955, 16.351], [-2.567, 9.279, 16.354], [-6.405, 5.95, 16.347], [-7.694, 2.219, 17.086], [-3.848, 5.551, 17.09], [-6.732, -2.774, 17.09], [-2.888, 0.555, 17.09], [-0.657, 1.877, 17.8], [-4.498, -1.453, 17.785], [-1.614, 6.874, 17.782], [-5.469, 3.544, 17.787], [-6.706, -5.36, 17.789], [-2.857, -2.028, 17.782], [-7.662, -0.358, 17.786], [-3.825, 2.971, 17.796], [-0.333, 0.165, 17.799], [-4.178, -3.161, 17.791], [-1.288, 5.166, 17.801], [-5.14, 1.834, 17.797], [-1.632, 1.67, 19.254], [-5.473, -1.661, 19.246], [-2.588, 6.664, 19.239], [-6.437, 3.338, 19.251], [-7.995, 3.876, 19.254], [-4.144, 7.202, 19.235], [-7.03, -1.125, 19.247], [-3.189, 2.21, 19.258], [-8.024, -3.864, 19.262], [-4.173, -0.532, 19.252], [-8.98, 1.131, 19.253], [-5.135, 4.465, 19.249], [-9.29, 2.744, 19.257], [-5.449, 6.079, 19.251], [-8.333, -2.25, 19.26], [-4.485, 1.082, 19.259], [-6.396, -4.426, 19.251], [-2.545, -1.101, 19.254], [-7.35, 0.569, 19.254], [-3.507, 3.902, 19.253], [-1.3, -0.022, 19.27], [-5.149, -3.352, 19.253], [-2.264, 4.976, 19.257], [-6.11, 1.645, 19.263], [-8.97, 3.67, 20.722], [-5.109, 7.015, 20.701], [-7.997, -1.321, 20.716], [-4.165, 2.009, 20.724], [-0.998, 0.931, 20.725], [-4.837, -2.416, 20.711], [-1.95, 5.921, 20.707], [-5.806, 2.59, 20.722], [-7.362, -4.612, 20.718], [-3.52, -1.272, 20.715], [-8.321, 0.391, 20.718], [-4.483, 3.722, 20.708], [-5.778, -0.003, 21.428], [-1.928, 3.329, 21.411], [-6.736, 4.987, 21.423], [-2.882, 8.328, 21.423], [-8.367, 2.974, 22.157], [-4.511, 6.321, 22.126], [-7.394, -2.027, 22.14], [-3.568, 1.31, 22.161], [-6.714, 2.428, 22.158], [-2.864, 5.755, 22.128], [-5.748, -2.589, 22.139], [-1.91, 0.762, 22.158], [-8.014, 1.263, 22.165], [-4.177, 4.606, 22.141], [-7.063, -3.739, 22.164], [-3.204, -0.398, 22.157]]}}], "notes_on_the_results": {"notes": ["at electron barriers under 0.11 eV the Fermi level is inside r²SCAN's own conduction band, whose electrons may hold the barrier up", "the search could add or remove atoms at the chemical potentials given, as if from a reservoir, and the interface energy includes what that gained; had the two crystals been their only source, with pure elements left over, the same cells would give 2.08 J/m², or less if those elements reacted in turn"]}, "run_times": ["structure search with the learned potential PET-MAD, 2 runs (283 to 284 atoms): 2,007 to 2,038 s each on 16 vCPUs (AMD EPYC).", "r²SCAN relaxation in our DFT code, 2 runs (283 to 284 atoms): 455 to 469 s each on 16 vCPUs (AMD EPYC).", "r²SCAN single point in our DFT code (284 atoms): 1,141 s on 16 vCPUs (AMD EPYC).", "r²SCAN single point in our DFT code (283 atoms): 282 s on 16 vCPUs (AMD EPYC)."]}